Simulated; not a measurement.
{"formula": "NaBa2LaS4", "space_group": "P2/m", "property": "spin–orbit splittings at the band edges", "method": {"name": "r²SCAN with spin–orbit coupling", "program": "dft", "known_error": "In our tests on 11 semiconductors with no atom heavier than tellurium, r²SCAN's split-off energies were typically 5% under the measured ones (in Carrier and Wei, arXiv:cond-mat/0403409), while its gaps are usually too narrow, and its spin splittings have had only one test against measurement (Sakano et al., arXiv:1205.3005)."}, "notes": ["The bands, and so the gap, were made self-consistent with spin–orbit coupling, with no atom moved.", "The crystal has an inversion, which with time reversal keeps every level twofold, so no band's spins are split.", "The remaining notes are on the crystal's structure and ground state.", "The gap in r²SCAN+rVV10 is typically 20 to 30% too narrow, by our tests."], "values": {"r²SCAN_gap_without_the_coupling_eV": 1.93, "r²SCAN_gap_with_the_coupling_eV": 1.91, "valence_top_at": "Γ", "conduction_bottom_at": "Γ", "valence_spin_splitting_meV": 0, "valence_spin_splitting_coefficient_α_eV_Å": 0, "conduction_spin_splitting_meV": 0, "conduction_spin_splitting_coefficient_α_eV_Å": 0}, "structure": {"cell": {"a": 7.427, "b": 4.364, "c": 7.501, "beta": 108.83}, "sites": [["Na", "1a", 0, 0, 0], ["Ba", "1f", 0, 0.5, 0.5], ["Ba", "1g", 0.5, 0, 0.5], ["La", "1e", 0.5, 0.5, 0], ["S", "2m", 0.2631, 0, 0.774], ["S", "2n", 0.2572, 0.5, 0.233]], "relaxed_in": "r²SCAN+rVV10", "starting_structure": "a calculated one from the Alexandria database"}, "ground_state": {"method": "r²SCAN+rVV10", "program": "dft", "energy_above_hull_meV_per_atom": 51, "magnetic_order": "none"}, "notes_on_the_results": {"notes": ["Without the coupling, neither edge is a threefold level that lies clear of the other bands, so no split-off energy is given."]}, "run_times": {"this_property": ["r²SCAN single point, 2 runs (8 atoms): 9 s (48 k-points) and 15 s (168 k-points) on 4 vCPUs (Intel Xeon).", "r²SCAN single point with band energies, 2 runs (8 atoms, 48 k-points): 13 s (bands at 46 k-points) and 18 s (bands at 109 k-points) on 4 vCPUs (Intel Xeon).", "r²SCAN+SOC single point with band energies (8 atoms, 48 k-points, with a search for the band edges over many further k-points): 5 s on 16 vCPUs (AMD EPYC).", "Together these used 5.0 vCPU-minutes."]}}